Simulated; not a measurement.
{"series": "Os adatoms on faces of W", "what_changes": "the face", "about": "These values are gathered from the members' own records, and the series may have further members that aren't given here. A pair of members is compared in the methods that have both. The methods disagree on it if two put it in opposite orders, each by more than any stated margin, and it's otherwise too close to tell if one is within that margin. Signs are counted likewise. A percentage is null where the mean size is within the margin. Agreement between methods doesn't show that they're right.", "quantities": [{"quantity": "barrier for hopping, in the easiest direction, in eV", "methods_and_checks": ["Plane-wave PAW in the DFT code. Sites and paths were searched on a learned potential that was corrected to each member's first method, and were converged in every semilocal one, while any hybrid's values are single points. A barrier for hopping is the highest saddle on the lowest route that was found from the adatom's lowest site to a copy of it, less that site's energy. On flat faces, mostly of metals, r²SCAN+rVV10's barriers have a median error of 26% against 87 measurements, which misses our mark of 20%."], "members": [{"member": "W(100)", "note": "Its own record lists a doubt.", "r²SCAN+rVV10": 1.904, "PBEsol": 2.014, "RPBE": 1.672}, {"member": "W(110)", "r²SCAN+rVV10": 1.047, "PBEsol": 1.038, "RPBE": 0.969}, {"member": "W(211)", "note": "Its own record lists a doubt.", "PBEsol": 0.878, "r²SCAN+rVV10": 0.899, "RPBE": 0.825}], "agreement": {"margin": 0.02, "all methods": {"on_each_member's_sign": {"agree": 3, "disagree": 0}, "on_each_pair's_order": {"agree": 3, "disagree": 0}}, "PBEsol against r²SCAN+rVV10": {"on_each_member's_sign": {"agree": 3, "disagree": 0}, "on_each_pair's_order": {"agree": 3, "disagree": 0}, "mean_difference": 0.0267, "mean_absolute_difference_as_percent_of_the_mean_size": 3.6, "mean_absolute_difference_in_changes_between_members_as_percent_of_their_mean_size": 13.0}, "RPBE against r²SCAN+rVV10": {"on_each_member's_sign": {"agree": 3, "disagree": 0}, "on_each_pair's_order": {"agree": 3, "disagree": 0}, "mean_difference": -0.128, "mean_absolute_difference_as_percent_of_the_mean_size": 10.0, "mean_absolute_difference_in_changes_between_members_as_percent_of_their_mean_size": 15.7}}}, {"quantity": "barrier for hopping, in any other direction, in eV", "methods_and_checks": ["Plane-wave PAW in the DFT code. Sites and paths were searched on a learned potential that was corrected to each member's first method, and were converged in every semilocal one, while any hybrid's values are single points. A barrier for hopping is the highest saddle on the lowest route that was found from the adatom's lowest site to a copy of it, less that site's energy. On flat faces, mostly of metals, r²SCAN+rVV10's barriers have a median error of 26% against 87 measurements, which misses our mark of 20%."], "members": [{"member": "W(100)", "note": "Its own record lists a doubt.", "r²SCAN+rVV10": 2.068, "PBEsol": 2.014, "RPBE": 1.766}, {"member": "W(211)", "note": "Its own record lists a doubt.", "PBEsol": 2.292, "r²SCAN+rVV10": 2.042, "RPBE": 1.843}], "agreement": {"margin": 0.02, "all methods": {"on_each_member's_sign": {"agree": 2, "disagree": 0}, "on_each_pair's_order": {"agree": 0, "disagree": 1}}, "PBEsol against r²SCAN+rVV10": {"on_each_member's_sign": {"agree": 2, "disagree": 0}, "on_each_pair's_order": {"agree": 0, "disagree": 1}, "mean_difference": 0.098, "mean_absolute_difference_as_percent_of_the_mean_size": 7.4, "mean_absolute_difference_in_changes_between_members_as_percent_of_their_mean_size": 1169.2}, "RPBE against r²SCAN+rVV10": {"on_each_member's_sign": {"agree": 2, "disagree": 0}, "on_each_pair's_order": {"agree": 0, "disagree": 1}, "mean_difference": -0.25, "mean_absolute_difference_as_percent_of_the_mean_size": 12.2, "mean_absolute_difference_in_changes_between_members_as_percent_of_their_mean_size": 396.2}}}, {"quantity": "barrier for exchange with a surface atom, in eV", "methods_and_checks": ["Plane-wave PAW in the DFT code. Sites and paths were searched on a learned potential that was corrected to each member's first method, and were converged in every semilocal one, while any hybrid's values are single points. In an exchange the adatom takes a surface atom's place, and that atom becomes the adatom. On flat faces, mostly of metals, r²SCAN+rVV10's barriers have a median error of 26% against 87 measurements, which misses our mark of 20%."], "members": [{"member": "W(100)", "note": "Its own record lists a doubt.", "r²SCAN+rVV10": 1.813, "PBEsol": 1.68, "RPBE": 1.701}, {"member": "W(211)", "note": "Its own record lists a doubt.", "PBEsol": 1.747, "r²SCAN+rVV10": 1.809, "RPBE": 1.666}], "agreement": {"margin": 0.02, "all methods": {"on_each_member's_sign": {"agree": 2, "disagree": 0}, "on_each_pair's_order": {"agree": 0, "disagree": 1}}, "PBEsol against r²SCAN+rVV10": {"on_each_member's_sign": {"agree": 2, "disagree": 0}, "on_each_pair's_order": {"agree": 0, "disagree": 0, "too_close_to_tell": 1}, "mean_difference": -0.0975, "mean_absolute_difference_as_percent_of_the_mean_size": 5.4, "mean_absolute_difference_in_changes_between_members_as_percent_of_their_mean_size": null}, "RPBE against r²SCAN+rVV10": {"on_each_member's_sign": {"agree": 2, "disagree": 0}, "on_each_pair's_order": {"agree": 0, "disagree": 0, "too_close_to_tell": 1}, "mean_difference": -0.127, "mean_absolute_difference_as_percent_of_the_mean_size": 7.0, "mean_absolute_difference_in_changes_between_members_as_percent_of_their_mean_size": null}}}, {"quantity": "adsorption energy, in eV", "methods_and_checks": ["Plane-wave PAW in the DFT code. Sites and paths were searched on a learned potential that was corrected to each member's first method, and were converged in every semilocal one, while any hybrid's values are single points. An adsorption energy is from the clean slab and the free atom, and is negative where the atom binds. Against 26 measured adsorption energies of metal atoms, nearly all on metals, r²SCAN+rVV10's median error is 26% (0.53 eV; always guessing the measured median gives 15%), and it binds too strongly in 21. That misses our mark of 10%."], "members": [{"member": "W(100)", "note": "Its own record lists a doubt.", "r²SCAN+rVV10": -8.397, "PBEsol": -9.305, "RPBE": -7.605}, {"member": "W(110)", "r²SCAN+rVV10": -7.951, "PBEsol": -8.724, "RPBE": -7.261}, {"member": "W(211)", "note": "Its own record lists a doubt.", "PBEsol": -8.829, "r²SCAN+rVV10": -7.939, "RPBE": -7.182}], "agreement": {"margin": 0.02, "all methods": {"on_each_member's_sign": {"agree": 3, "disagree": 0}, "on_each_pair's_order": {"agree": 2, "disagree": 1}}, "PBEsol against r²SCAN+rVV10": {"on_each_member's_sign": {"agree": 3, "disagree": 0}, "on_each_pair's_order": {"agree": 2, "disagree": 0, "too_close_to_tell": 1}, "mean_difference": -0.857, "mean_absolute_difference_as_percent_of_the_mean_size": 10.6, "mean_absolute_difference_in_changes_between_members_as_percent_of_their_mean_size": 29.5}, "RPBE against r²SCAN+rVV10": {"on_each_member's_sign": {"agree": 3, "disagree": 0}, "on_each_pair's_order": {"agree": 2, "disagree": 0, "too_close_to_tell": 1}, "mean_difference": 0.746, "mean_absolute_difference_as_percent_of_the_mean_size": 9.2, "mean_absolute_difference_in_changes_between_members_as_percent_of_their_mean_size": 22.3}}}]}